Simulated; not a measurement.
{"formula": "CsTlSiSeS2", "space_group": "C2/m", "property": "relaxed structure and formation energy", "method": {"name": "r²SCAN+rVV10", "program": "our DFT code"}, "notes": ["A learned potential took the relaxation's first steps, and DFT finished it. No distortion of lower symmetry was looked for, except any that an order of spins or orbitals brings, so the crystal may be unstable against one.", "The values with spin–orbit coupling rest on a further run, with no atom moved. All the others leave it out. In our tests on six compounds, our DFT code and VASP differed by 0.01 eV per atom on average in the coupling's effect on the formation energy.", "The hull is built from a list of measured and predicted phases of these elements, in the same method. Most of those were relaxed by a learned potential and then loosely by DFT, which in a few left the potential's cell as it was.", "Without spin–orbit coupling, which lowers free atoms of Tl, Pb, Bi and Po, the cohesive energy is too high.", "A label such as S1 counts that element's sites, in the structure's order.", "Our list of phases has no other structure of this formula, so none was compared.", "The gap in r²SCAN+rVV10 is typically 20 to 30% too narrow, by our tests."], "values": {"formation_energy_eV_per_atom": -0.992, "energy_above_hull_meV_per_atom": 0, "cohesive_energy_eV_per_atom": 3.79, "band_gap_eV": 2.67, "gap_is_direct": false, "least_direct_gap_eV": 2.94, "density_g_per_cm3": 4.61, "volume_Å3_per_atom": 30.51, "magnetic_order": "none", "formation_energy_with_spin_orbit_eV_per_atom": -0.968, "band_gap_with_spin_orbit_eV": 2.6, "least_direct_gap_with_spin_orbit_eV": 2.78, "dimensions_of_bonding": 3, "is_polar": false, "nearest_neighbours_Å": {"Si–S": 2.08, "Si–Se": 2.23, "Tl–S": 2.94, "Cs–S": 3.53}, "neighbours": {"Cs": "5 S (1 at 3.53, 2 at 3.54 and 2 at 3.64 Å) and 2 Se at 3.57 and 3.60 Å", "Tl": "2 S at 2.94 and 3.44 Å and 3 Se (1 at 3.11 and 2 at 3.46 Å) [2 more S at 3.67 Å]", "Si": "3 S (1 at 2.08 and 2 at 2.19 Å) and 1 Se at 2.23 Å [SiS₃Se tetrahedron, angles 95 to 113°]", "Se": "1 Si at 2.23 Å, 3 Tl (1 at 3.11 and 2 at 3.46 Å) and 2 Cs at 3.57 and 3.60 Å", "S1": "2 Si at 2.19 Å (85° apart) and 2 Cs at 3.64 Å", "S2": "1 Si at 2.08 Å, 2 Tl at 2.94 and 3.44 Å and 3 Cs (1 at 3.53 and 2 at 3.54 Å)"}, "shortest_distances_of_other_pairs_Å": {"Si–Si": 2.97, "Tl–Si": 3.62}, "lowest_mixture_of_other_formulas": [{"formula": "Cs2Si2S5", "space_group": "C2/c", "share_of_atoms": 0.375, "formation_energy_eV_per_atom": -1.208, "structure_is_by_analogy": true}, {"formula": "Tl4SiSe4", "space_group": "C2/c", "share_of_atoms": 0.375, "formation_energy_eV_per_atom": -0.532, "structure_is_from": "the Materials Project"}, {"formula": "Cs2SiS3", "space_group": "C2/m", "share_of_atoms": 0.25, "formation_energy_eV_per_atom": -1.355, "structure_is_from": "the Materials Project"}], "energy_above_that_mixture_meV_per_atom": -1}, "structure": {"cell": {"a": 13.633, "b": 6.898, "c": 9.928, "beta": 128.33}, "sites": [["Cs", "4i", 0.2156, 0, 0.8385], ["Tl", "4i", 0.4057, 0, 0.6165], ["Si", "4i", 0.1152, 0, 0.1815], ["Se", "4i", 0.1166, 0, 0.4075], ["S", "4g", 0, 0.2333, 0], ["S", "4i", 0.2942, 0, 0.2511]], "relaxed_in": "r²SCAN+rVV10", "before_relaxation": {"source": "a calculated one from the Open Quantum Materials Database", "space_group": "C2/m", "cell": {"a": 14.016, "b": 7.057, "c": 10.187, "beta": 127.88}, "sites": [["Cs", "4i", 0.2111, 0, 0.8301], ["Tl", "4i", 0.3957, 0, 0.5964], ["Si", "4i", 0.1128, 0, 0.1745], ["Se", "4i", 0.1166, 0, 0.3994], ["S", "4g", 0, 0.2299, 0], ["S", "4i", 0.2861, 0, 0.2375]]}}, "notes_on_the_results": {"notes": ["Through its 3 Se and 2 S, Tl shares edges with 3 Tl and 1 Si, and corners with 2 Tl (Tl–Se–Tl 172°) and 3 Si. Through its 1 Se and 3 S, Si shares edges with 1 Tl and 1 Si, and corners with 3 Tl. That count leaves out Cs.", "The formation energy is relative to bcc Cs, hcp Tl, diamond Si, trigonal Se and orthorhombic S₈.", "No moments survive from a start with parallel spins.", "The band gap is indirect, from the zone-boundary point k = (0.5, 0.5, 0) to a point near k = (0, 0, 0.33). The least direct gap lies at a point near k = (0.44, 0.44, 0.08). Here k is in the reciprocal axes of the conventional cell."], "on_the_method": {"known_error": "On compounds with a large volume per atom in our tests, it missed measured formation enthalpies by 0.06 eV per atom and volumes by 1.7% on average. Its competing phases and elements may have used any of our builds. Put on one zero, their energies agreed within 0.13 meV per atom in nine of ten, but about one magnetic run in fifty ended in another state."}}, "run_times": {"relaxation_and_ground_state": ["The learned potential PET-MAD, first guess at the structure, which DFT may not use (12 atoms): 15 s on 4 vCPUs (AMD EPYC).", "Our DFT code, r²SCAN+rVV10 single point, 2 runs (12 atoms): 12 s (18 k-points) and 27 s (30 k-points, spin-polarised) on 4 vCPUs (Intel Xeon).", "Our DFT code, r²SCAN+rVV10 single point (12 atoms, 108 k-points): 6 s on 16 vCPUs (AMD EPYC).", "Our DFT code, r²SCAN+rVV10 relaxation (12 atoms, 30 k-points, 8 steps): 19 s on 16 vCPUs (Intel Xeon).", "Our DFT code, r²SCAN+rVV10 single point with band energies, 2 runs (12 atoms, 36 k-points): 5 s (bands at 54 k-points) and 14 s (bands at 63 k-points) on 16 vCPUs.", "Our DFT code, r²SCAN+rVV10 single point with band energies (12 atoms, 36 k-points, bands at 15 k-points): 21 s on 4 vCPUs (Intel Xeon).", "Our DFT code, r²SCAN+rVV10+SOC single point with band energies (12 atoms, 18 k-points, bands at 15 k-points): 12 s on 16 vCPUs (Intel Xeon).", "Together these used 20 vCPU-minutes."]}}